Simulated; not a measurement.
{"subject": "A step of wet etching: the Si–O bond of SiF–O at a corner of the cage Si₄O₆, whose other corners bear H, attacked in water by H₃PO₄, with 3 further water molecules", "context": "The cluster is a free molecule that stands for one site of SiO₂, with no lattice to hold it. The etchant is met in hot phosphoric acid. Clusters and etchants are crossed systematically, so this needn't be a workable etch, and one step's rate isn't a film's etch rate.", "cluster_smiles": "F[Si:1]12O[SiH]3O[SiH](O[SiH](O3)[O:2]1)O2", "etchant_smiles": "[OH:3]P(O)(O)=O", "numbered_atoms": "1 is the centre, 2 leaves it, and 3 or an atom like it attacks. Protons on N, O, S and halogens are free to move, so the names are of the starting forms.", "total_charge": 0, "method": {"search": "A learned potential (OrbMol-v2), with a correction for the solvent that we fitted to DFT, searched at random for the complexes, intermediates and saddles, with protons passing directly or by way of the other molecules. It kept only paths on which the named etchant breaks the named bond, though a water may bind the centre too, and which leave the cluster's other bonds whole. So an attack by another of the molecules, on another bond or on a capping group may be faster. Most of that search ran on a quicker network that we taught to copy the potential, which then refined the lowest. All structures are closed shells, so no path by way of radicals, or of the solid's own electrons and holes, was searched.", "structures_and_vibrations": "B3LYP-D4 in PySCF, in a C-PCM continuum of water with SMD's radii (but at least 2 Å for metals), then converged the lowest candidates, followed each saddle downhill to both its ends by relaxations in short steps, and gave the vibrations, by differences of its forces. Its basis is def2-SVP on H to F, and def2-TZVP on heavier atoms without the main groups' f functions, with diffuse functions on N, chalcogens and halogens. Every structure, vibration and energy here is from DFT or beyond. ", "energies": "Final energies are single points by PySCF, in the def2-TZVPD basis with density fitting, in SMD's continuum of water at 25 °C, with SMD18's radii for Br and I and at least 2 Å for each metal. Elements past Kr have def2's scalar-relativistic core potentials, and there is no other relativity, no spin–orbit coupling and no counterpoise correction. The second continuum is C-PCM, with 1.2 times the van der Waals radii (1.32 Å for H, and at least 2.4 Å for metals) and no surface tensions. The values in a vacuum are on the same structures. There most ions with two or more negative charges don't bind their last electrons, which only the basis holds in. CCSD(T) is a composite estimate of its basis limit in a vacuum, with ωB97M-V's solvation energy added: Hartree–Fock in quadruple zeta, MP2's correlation extrapolated from triple and quadruple zeta (both by PySCF), and Psi4's DLPNO-CCSD(T) less its local MP2 in triple zeta, with its normal cut-offs, but for a tight one on pairs and looser ones on triples. The bases are jun-cc-pV(n+d)Z for H, B to F and Al to Cl, cc-pwCVnZ for the d block, and aug-cc-pwCVnZ less its highest diffuse shell for the heavier p block, with core potentials from Cu on. The d block's outer cores and the heavier p block's d shells are correlated, and other cores are frozen. On 14 small reactions of ours, the local approximation was 0.014 eV (0.6% of their mean size) from canonical CCSD(T) on average, and at most 0.04 eV (3%), and bound every complex a little too weakly.", "charges_and_bond_orders": "Charges, Wiberg's bond orders (both in intrinsic atomic orbitals) and frontier levels are ωB97M-V's in SMD. Atoms are numbered by their lines in that point's own structure, and angles are in degrees.", "free_energies": "A free energy adds to each method's energy the zero-point and thermal terms of a rigid rotor and harmonic oscillator, with Grimme's free-rotor entropy for soft modes, at 1 mol/L. Each state is the lowest arrangement that was found for it, with no symmetry number or entropy of conformers, so values are for one bond. Changes of conformer and of hydrogen bonds, the moves of protons away from an intermediate's centre or within the reactants' and products' complexes, and a metal's uptake of water are all taken to be fast.", "barriers_and_rates": "The barrier is the largest rise in free energy along the path, from the separate reactants, their complex, or any intermediate that is reached before that rise's top. B3LYP-D4, with estimated thermal terms, judges which minima off the path are so reached. But where such a minimum seemed deep enough to raise the barrier, and its way in lay within about 30 kJ/mol of that top, ωB97M-V at 25 °C settles it for all methods. Every method's barrier is along the path that is lowest by ωB97M-V, which needn't be its own lowest. Rates are Eyring's, with no tunnelling or recrossing. The continuum is that of pure water at 25 °C at every temperature, which is a rough stand-in for a hot or concentrated bath, and its own entropy is counted in the energy. Bringing molecules together costs a gas's entropy here, so a barrier from the separate reactants probably grows too fast with temperature, by roughly 15 kJ/mol in 100 K, and these rates give no reliable activation energy."}, "known_errors": "These calculations missed their check against measurements, in every method. On 31 measured rates of molecules in water, ωB97M-V's barriers are 13 kJ/mol (17%) off on average, which is over a hundredfold in rate. It orders 49 of 53 clearly different pairs of molecules' rates rightly, but its differences are about as far off as the measured ones are large. Against 19 etch rates of Si, Ge and their compounds, each taken as one site's barrier, it's 27 kJ/mol (30%) off, and orders only 16 of 21 clear pairs rightly, so it doesn't predict selectivities. Its 22 activation energies are 30 kJ/mol (51%) too low on average. No molecule tested an oxidation, fluoride's attack on Si, or any bond of Si or Ge but Si–O, and nothing tested HfO₂, ZrO₂, a low-k film or any III–V compound but AlN. For Si–O bonds, ωB97M-V's barriers are 13 kJ/mol (19%) too high on average for four methylsiloxanes with H₃O⁺ and OH⁻, but 30 (30%) too low against six etch rates of silica. In our own tests, three new searches in place of the one, with an earlier and less thorough way of following them up, moved 102 barriers by 4 kJ/mol (6%) on average, 13 of them by over 10, and by at most 26. Converging and vibrating the structures again in a triple-zeta basis on every atom moved 21 smaller cases' barriers by 1.2 kJ/mol (1.4%) on average, and by at most 4. The forces leave out the grid's response. Adding it, on a finer grid, moved 34 structures' free energies by 0.3 kJ/mol on average (0.4% of a typical barrier), and by at most 3.", "separate_reactants": {"about": "The zero of every level is the cluster alone at 1 mol/L, and the etchant together with its waters at 1 mol/L, each in the continuum.", "cluster": {"centre": "Si2", "centre's_charge": 2.02, "centre's_neighbours": [{"atoms": "Si2–O10", "group": "O(Si), which leaves", "length_ang": 1.638, "bond_order": 0.71, "charge": -1.01, "hydrogen_bonds_accepted": 0}, {"atoms": "Si2–F1", "group": "F", "length_ang": 1.573, "bond_order": 0.69, "charge": -0.54, "hydrogen_bonds_accepted": 0, "angle_from_the_leaving_atom": 112}, {"atoms": "Si2–O3", "group": "O(Si)", "length_ang": 1.638, "bond_order": 0.71, "charge": -1.01, "hydrogen_bonds_accepted": 0, "angle_from_the_leaving_atom": 107}, {"atoms": "Si2–O11", "group": "O(Si)", "length_ang": 1.638, "bond_order": 0.71, "charge": -1.01, "hydrogen_bonds_accepted": 0, "angle_from_the_leaving_atom": 107}], "highest_filled_eV": -12.175, "lowest_empty_eV": 0.788}, "etchant_with_its_waters": {"molecules": "H₃PO₄ + 3 H₂O", "highest_filled_eV": -11.023, "imaginary_modes_counted_as_real_per_cm": ["14i"]}}, "mechanism": "associative: the centre takes a new group, and the bond breaks afterwards", "lowest_path_found": [{"point": "the reactants' complex", "molecules": "Si₄H₃O₆F + H₃PO₄ + 3 H₂O", "free_energy_at_25_C_kJ_per_mol": {"ωB97M-V": 29.3, "PBE0-D3(BJ)": 30.2, "r²SCAN-D4": 27.0, "LC-ωPBE-D3(BJ)": 29.5, "ωB97M-V in C-PCM": 24.8}, "energy_without_thermal_terms_by_ωB97M-V_kJ_per_mol": -29.9, "centre": "Si2", "centre's_charge": 2.0, "centre's_neighbours": [{"atoms": "Si2–O10", "group": "O(Si), which leaves", "length_ang": 1.648, "bond_order": 0.69, "charge": -1.01, "hydrogen_bonds_accepted": 1}, {"atoms": "Si2–F1", "group": "F", "length_ang": 1.574, "bond_order": 0.69, "charge": -0.54, "hydrogen_bonds_accepted": 0, "angle_from_the_leaving_atom": 111}, {"atoms": "Si2–O3", "group": "O(Si)", "length_ang": 1.635, "bond_order": 0.73, "charge": -1.01, "hydrogen_bonds_accepted": 0, "angle_from_the_leaving_atom": 106}, {"atoms": "Si2–O11", "group": "O(Si)", "length_ang": 1.628, "bond_order": 0.73, "charge": -1.01, "hydrogen_bonds_accepted": 0, "angle_from_the_leaving_atom": 107}], "imaginary_modes_counted_as_real_per_cm": ["77i"]}, {"point": "saddle 1", "what": "Between the two ends of its descents, Si2–O16 forms.", "unstable_mode_per_cm": "99i", "that_mode_mostly_changes": ["Si2–O16"], "free_energy_at_25_C_kJ_per_mol": {"ωB97M-V": 35.2, "PBE0-D3(BJ)": 37.5, "r²SCAN-D4": 32.5, "LC-ωPBE-D3(BJ)": 36.7, "ωB97M-V in C-PCM": 31.5}, "energy_without_thermal_terms_by_ωB97M-V_kJ_per_mol": -30.7, "centre": "Si2", "centre's_charge": 1.96, "centre's_neighbours": [{"atoms": "Si2–O10", "group": "O(Si), which leaves", "length_ang": 1.657, "bond_order": 0.68, "charge": -1.01, "hydrogen_bonds_accepted": 1}, {"atoms": "Si2–F1", "group": "F", "length_ang": 1.584, "bond_order": 0.68, "charge": -0.55, "hydrogen_bonds_accepted": 0, "angle_from_the_leaving_atom": 120}, {"atoms": "Si2–O3", "group": "O(Si)", "length_ang": 1.678, "bond_order": 0.66, "charge": -1.02, "hydrogen_bonds_accepted": 0, "angle_from_the_leaving_atom": 101}, {"atoms": "Si2–O11", "group": "O(Si)", "length_ang": 1.644, "bond_order": 0.7, "charge": -1.01, "hydrogen_bonds_accepted": 0, "angle_from_the_leaving_atom": 109}, {"atoms": "Si2–O16", "group": "O(P)", "length_ang": 2.39, "bond_order": 0.18, "charge": -0.99, "hydrogen_bonds_accepted": 1, "angle_from_the_leaving_atom": 82}]}, {"point": "intermediate 1", "what": "an adduct", "molecules": "Si₄H₆PO₁₀F + 3 H₂O", "free_energy_at_25_C_kJ_per_mol": {"ωB97M-V": 16.7, "PBE0-D3(BJ)": 13.9, "r²SCAN-D4": 10.1, "LC-ωPBE-D3(BJ)": 11.3, "ωB97M-V in C-PCM": 16.1}, "energy_without_thermal_terms_by_ωB97M-V_kJ_per_mol": -46.7, "centre": "Si2", "centre's_charge": 1.92, "centre's_neighbours": [{"atoms": "Si2–O10", "group": "O(Si), which leaves", "length_ang": 1.694, "bond_order": 0.64, "charge": -1.02, "hydrogen_bonds_accepted": 0}, {"atoms": "Si2–F1", "group": "F", "length_ang": 1.626, "bond_order": 0.62, "charge": -0.58, "hydrogen_bonds_accepted": 0, "angle_from_the_leaving_atom": 128}, {"atoms": "Si2–O3", "group": "O(Si)", "length_ang": 1.749, "bond_order": 0.58, "charge": -1.03, "hydrogen_bonds_accepted": 0, "angle_from_the_leaving_atom": 94}, {"atoms": "Si2–O11", "group": "O(Si)", "length_ang": 1.693, "bond_order": 0.62, "charge": -1.01, "hydrogen_bonds_accepted": 1, "angle_from_the_leaving_atom": 109}, {"atoms": "Si2–O16", "group": "O(P)", "length_ang": 1.819, "bond_order": 0.48, "charge": -0.96, "hydrogen_bonds_accepted": 0, "angle_from_the_leaving_atom": 89}]}, {"point": "saddle 2", "what": "Between the two ends of its descents, Si2–O17 forms.", "unstable_mode_per_cm": "58i", "that_mode_mostly_changes": ["Si2–O17"], "free_energy_at_25_C_kJ_per_mol": {"ωB97M-V": 36.3, "PBE0-D3(BJ)": 32.2, "r²SCAN-D4": 27.7, "LC-ωPBE-D3(BJ)": 30.0, "ωB97M-V in C-PCM": 39.8}, "energy_without_thermal_terms_by_ωB97M-V_kJ_per_mol": -26.0, "centre": "Si2", "centre's_charge": 1.9, "centre's_neighbours": [{"atoms": "Si2–O10", "group": "O(Si), which leaves", "length_ang": 1.693, "bond_order": 0.62, "charge": -1.0, "hydrogen_bonds_accepted": 1}, {"atoms": "Si2–F1", "group": "F", "length_ang": 1.669, "bond_order": 0.55, "charge": -0.62, "hydrogen_bonds_accepted": 0, "angle_from_the_leaving_atom": 98}, {"atoms": "Si2–O3", "group": "O(Si)", "length_ang": 1.71, "bond_order": 0.63, "charge": -1.01, "hydrogen_bonds_accepted": 0, "angle_from_the_leaving_atom": 105}, {"atoms": "Si2–O11", "group": "O(Si)", "length_ang": 1.794, "bond_order": 0.52, "charge": -1.0, "hydrogen_bonds_accepted": 1, "angle_from_the_leaving_atom": 97}, {"atoms": "Si2–O15", "group": "O(P)", "length_ang": 1.717, "bond_order": 0.6, "charge": -0.95, "hydrogen_bonds_accepted": 0, "angle_from_the_leaving_atom": 105}, {"atoms": "Si2–O17", "group": "OH₂", "length_ang": 3.108, "bond_order": 0.04, "charge": -0.72, "hydrogen_bonds_accepted": 1, "angle_from_the_leaving_atom": 177}]}, {"point": "intermediate 2", "what": "an adduct", "molecules": "Si₄H₈PO₁₁F + 2 H₂O", "free_energy_at_25_C_kJ_per_mol": {"ωB97M-V": 11.6, "PBE0-D3(BJ)": 12.9, "r²SCAN-D4": 5.1, "LC-ωPBE-D3(BJ)": 6.3, "ωB97M-V in C-PCM": 12.7}, "energy_without_thermal_terms_by_ωB97M-V_kJ_per_mol": -60.9, "centre": "Si2", "centre's_charge": 1.85, "centre's_neighbours": [{"atoms": "Si2–O10", "group": "O(Si), which leaves", "length_ang": 1.762, "bond_order": 0.55, "charge": -1.0, "hydrogen_bonds_accepted": 1}, {"atoms": "Si2–F1", "group": "F", "length_ang": 1.672, "bond_order": 0.53, "charge": -0.63, "hydrogen_bonds_accepted": 0, "angle_from_the_leaving_atom": 93}, {"atoms": "Si2–O3", "group": "O(Si)", "length_ang": 1.736, "bond_order": 0.58, "charge": -1.02, "hydrogen_bonds_accepted": 0, "angle_from_the_leaving_atom": 97}, {"atoms": "Si2–O11", "group": "O(Si)", "length_ang": 1.821, "bond_order": 0.49, "charge": -1.0, "hydrogen_bonds_accepted": 1, "angle_from_the_leaving_atom": 93}, {"atoms": "Si2–O16", "group": "O(P)", "length_ang": 1.803, "bond_order": 0.48, "charge": -0.95, "hydrogen_bonds_accepted": 0, "angle_from_the_leaving_atom": 92}, {"atoms": "Si2–O17", "group": "OH₂", "length_ang": 1.925, "bond_order": 0.39, "charge": -0.67, "hydrogen_bonds_accepted": 0, "angle_from_the_leaving_atom": 177}]}, {"point": "saddle 3", "what": "Between the two ends of its descents, H29 moves from O18 to O10.", "unstable_mode_per_cm": "362i", "that_mode_mostly_changes": ["O18–H29", "O10–H29"], "free_energy_at_25_C_kJ_per_mol": {"ωB97M-V": 19.5, "PBE0-D3(BJ)": 18.5, "r²SCAN-D4": 10.7, "LC-ωPBE-D3(BJ)": 11.8, "ωB97M-V in C-PCM": 24.0}, "energy_without_thermal_terms_by_ωB97M-V_kJ_per_mol": -49.9, "note": "By ωB97M-V, with the thermal terms, it lies under a neighbouring minimum, and so is no barrier from that side.", "centre": "Si2", "centre's_charge": 1.86, "centre's_neighbours": [{"atoms": "Si2–O10", "group": "OH(Si), which leaves", "length_ang": 1.881, "bond_order": 0.43, "charge": -0.88, "hydrogen_bonds_accepted": 0}, {"atoms": "Si2–F1", "group": "F", "length_ang": 1.674, "bond_order": 0.53, "charge": -0.63, "hydrogen_bonds_accepted": 0, "angle_from_the_leaving_atom": 89}, {"atoms": "Si2–O3", "group": "O(Si)", "length_ang": 1.728, "bond_order": 0.59, "charge": -1.02, "hydrogen_bonds_accepted": 0, "angle_from_the_leaving_atom": 94}, {"atoms": "Si2–O11", "group": "O(Si)", "length_ang": 1.795, "bond_order": 0.52, "charge": -1.01, "hydrogen_bonds_accepted": 1, "angle_from_the_leaving_atom": 90}, {"atoms": "Si2–O16", "group": "O(P)", "length_ang": 1.753, "bond_order": 0.53, "charge": -0.97, "hydrogen_bonds_accepted": 0, "angle_from_the_leaving_atom": 91}, {"atoms": "Si2–O17", "group": "OH₂", "length_ang": 1.869, "bond_order": 0.42, "charge": -0.67, "hydrogen_bonds_accepted": 0, "angle_from_the_leaving_atom": 178}], "other_changing_bonds": [{"atoms": "O10–H29", "length_ang": 1.153, "bond_order": 0.46}, {"atoms": "O18–H29", "length_ang": 1.274, "bond_order": 0.36}]}, {"point": "intermediate 3", "what": "an adduct", "molecules": "Si₄H₈PO₁₁F + 2 H₂O", "free_energy_at_25_C_kJ_per_mol": {"ωB97M-V": 21.8, "PBE0-D3(BJ)": 22.1, "r²SCAN-D4": 15.4, "LC-ωPBE-D3(BJ)": 15.2, "ωB97M-V in C-PCM": 25.5}, "energy_without_thermal_terms_by_ωB97M-V_kJ_per_mol": -50.8, "centre": "Si2", "centre's_charge": 1.87, "centre's_neighbours": [{"atoms": "Si2–O10", "group": "OH(Si), which leaves", "length_ang": 1.917, "bond_order": 0.4, "charge": -0.85, "hydrogen_bonds_accepted": 0}, {"atoms": "Si2–F1", "group": "F", "length_ang": 1.672, "bond_order": 0.53, "charge": -0.63, "hydrogen_bonds_accepted": 0, "angle_from_the_leaving_atom": 89}, {"atoms": "Si2–O3", "group": "O(Si)", "length_ang": 1.725, "bond_order": 0.59, "charge": -1.02, "hydrogen_bonds_accepted": 0, "angle_from_the_leaving_atom": 93}, {"atoms": "Si2–O11", "group": "O(Si)", "length_ang": 1.788, "bond_order": 0.52, "charge": -1.01, "hydrogen_bonds_accepted": 1, "angle_from_the_leaving_atom": 90}, {"atoms": "Si2–O16", "group": "O(P)", "length_ang": 1.748, "bond_order": 0.54, "charge": -0.97, "hydrogen_bonds_accepted": 0, "angle_from_the_leaving_atom": 90}, {"atoms": "Si2–O17", "group": "OH₂", "length_ang": 1.855, "bond_order": 0.43, "charge": -0.67, "hydrogen_bonds_accepted": 0, "angle_from_the_leaving_atom": 178}]}, {"point": "saddle 4", "what": "Between the two ends of its descents, Si2–O10 breaks.", "unstable_mode_per_cm": "78i", "that_mode_mostly_changes": ["Si2–O10"], "free_energy_at_25_C_kJ_per_mol": {"ωB97M-V": 23.4, "PBE0-D3(BJ)": 26.4, "r²SCAN-D4": 19.5, "LC-ωPBE-D3(BJ)": 21.4, "ωB97M-V in C-PCM": 25.4}, "energy_without_thermal_terms_by_ωB97M-V_kJ_per_mol": -45.9, "centre": "Si2", "centre's_charge": 1.89, "centre's_neighbours": [{"atoms": "Si2–O10", "group": "OH(Si), which leaves", "length_ang": 2.336, "bond_order": 0.19, "charge": -0.88, "hydrogen_bonds_accepted": 0}, {"atoms": "Si2–F1", "group": "F", "length_ang": 1.648, "bond_order": 0.56, "charge": -0.58, "hydrogen_bonds_accepted": 1, "angle_from_the_leaving_atom": 174}, {"atoms": "Si2–O3", "group": "O(Si)", "length_ang": 1.687, "bond_order": 0.64, "charge": -1.01, "hydrogen_bonds_accepted": 0, "angle_from_the_leaving_atom": 84}, {"atoms": "Si2–O11", "group": "O(Si)", "length_ang": 1.719, "bond_order": 0.6, "charge": -0.99, "hydrogen_bonds_accepted": 1, "angle_from_the_leaving_atom": 87}, {"atoms": "Si2–O16", "group": "O(P)", "length_ang": 1.713, "bond_order": 0.58, "charge": -0.97, "hydrogen_bonds_accepted": 0, "angle_from_the_leaving_atom": 81}, {"atoms": "Si2–O17", "group": "OH₂", "length_ang": 1.884, "bond_order": 0.41, "charge": -0.65, "hydrogen_bonds_accepted": 0, "angle_from_the_leaving_atom": 82}], "other_imaginary_modes_counted_as_real_per_cm": ["6i"]}, {"point": "the products' complex", "molecules": "Si₄H₆PO₁₀F + 3 H₂O", "free_energy_at_25_C_kJ_per_mol": {"ωB97M-V": -57.3, "PBE0-D3(BJ)": -68.6, "r²SCAN-D4": -71.9, "LC-ωPBE-D3(BJ)": -62.2, "ωB97M-V in C-PCM": -61.2}, "energy_without_thermal_terms_by_ωB97M-V_kJ_per_mol": -116.6, "centre": "Si2", "centre's_charge": 2.02, "centre's_neighbours": [{"atoms": "Si2–O10", "group": "OH(Si), which leaves", "length_ang": 4.401, "bond_order": 0, "charge": -0.91, "hydrogen_bonds_accepted": 1}, {"atoms": "Si2–F1", "group": "F", "length_ang": 1.589, "bond_order": 0.66, "charge": -0.56, "hydrogen_bonds_accepted": 0}, {"atoms": "Si2–O3", "group": "O(Si)", "length_ang": 1.621, "bond_order": 0.74, "charge": -1.01, "hydrogen_bonds_accepted": 0}, {"atoms": "Si2–O11", "group": "O(Si)", "length_ang": 1.623, "bond_order": 0.74, "charge": -1.01, "hydrogen_bonds_accepted": 0}, {"atoms": "Si2–O14", "group": "O(P)", "length_ang": 1.618, "bond_order": 0.72, "charge": -0.97, "hydrogen_bonds_accepted": 0}]}], "barrier": {"at_25_C_kJ_per_mol": {"ωB97M-V": 36.3, "PBE0-D3(BJ)": 37.5, "r²SCAN-D4": 32.5, "LC-ωPBE-D3(BJ)": 36.7, "ωB97M-V in C-PCM": 39.8}, "range_over_the_methods_kJ_per_mol": 7.3, "that_range_as_percent_of_ωB97M-V's_barrier": 20, "by_ωB97M-V_it_runs": "from the separate reactants to saddle 2", "its_parts_by_ωB97M-V_kJ_per_mol": {"energy_in_a_vacuum": -68.4, "the_continuum": 42.4, "zero_point_energy": 3.6, "thermal_enthalpy": -2.0, "minus_T_times_entropy": 60.7}, "the_same_rise_by_the_structures'_B3LYP-D4_kJ_per_mol": 14.2}, "rates": [{"celsius": 25, "barrier_by_ωB97M-V_kJ_per_mol": 36.3, "log10_of_the_rate_per_second_with_1_mol_per_L_of_etchant": {"ωB97M-V": 6.4, "PBE0-D3(BJ)": 6.2, "r²SCAN-D4": 7.1, "LC-ωPBE-D3(BJ)": 6.4, "ωB97M-V in C-PCM": 5.8}, "log10_of_the_dilute_rate_constant_from_the_separate_reactants_by_ωB97M-V_L_per_mol_s": 6.4}, {"celsius": 80, "barrier_by_ωB97M-V_kJ_per_mol": 47.8, "log10_of_the_rate_per_second_with_1_mol_per_L_of_etchant": {"ωB97M-V": 5.8, "PBE0-D3(BJ)": 5.6, "r²SCAN-D4": 6.3, "LC-ωPBE-D3(BJ)": 5.7, "ωB97M-V in C-PCM": 5.3}}, {"celsius": 160, "barrier_by_ωB97M-V_kJ_per_mol": 64.6, "log10_of_the_rate_per_second_with_1_mol_per_L_of_etchant": {"ωB97M-V": 5.2, "PBE0-D3(BJ)": 5.0, "r²SCAN-D4": 5.6, "LC-ωPBE-D3(BJ)": 5.1, "ωB97M-V in C-PCM": 4.7}}], "another_path": {"mechanism": "associative: the centre takes a new group, and the bond breaks afterwards", "points": ["the reactants' complex", "saddle 1", "intermediate 1", {"point": "saddle 5", "what": "Between the two ends of its descents, Si2–O10 breaks and H25 moves from O15 to O10.", "unstable_mode_per_cm": "164i", "that_mode_mostly_changes": ["Si2–O10"], "free_energy_at_25_C_kJ_per_mol": {"ωB97M-V": 38.8, "PBE0-D3(BJ)": 28.7, "r²SCAN-D4": 23.8, "LC-ωPBE-D3(BJ)": 30.8, "ωB97M-V in C-PCM": 44.3}, "energy_without_thermal_terms_by_ωB97M-V_kJ_per_mol": -28.9, "centre": "Si2", "centre's_charge": 1.93, "centre's_neighbours": [{"atoms": "Si2–O10", "group": "O(Si), which leaves", "length_ang": 2.125, "bond_order": 0.3, "charge": -0.99, "hydrogen_bonds_accepted": 2}, {"atoms": "Si2–F1", "group": "F", "length_ang": 1.648, "bond_order": 0.57, "charge": -0.61, "hydrogen_bonds_accepted": 0, "angle_from_the_leaving_atom": 174}, {"atoms": "Si2–O3", "group": "O(Si)", "length_ang": 1.662, "bond_order": 0.67, "charge": -1.0, "hydrogen_bonds_accepted": 1, "angle_from_the_leaving_atom": 88}, {"atoms": "Si2–O11", "group": "O(Si)", "length_ang": 1.653, "bond_order": 0.71, "charge": -1.0, "hydrogen_bonds_accepted": 0, "angle_from_the_leaving_atom": 85}, {"atoms": "Si2–O14", "group": "O(P)", "length_ang": 1.655, "bond_order": 0.68, "charge": -0.95, "hydrogen_bonds_accepted": 0, "angle_from_the_leaving_atom": 83}], "other_changing_bonds": [{"atoms": "O10–H25", "length_ang": 1.486, "bond_order": 0.2}, {"atoms": "O15–H25", "length_ang": 1.038, "bond_order": 0.62}]}, "the products' complex"], "barrier_at_25_C_kJ_per_mol": {"ωB97M-V": 38.8, "PBE0-D3(BJ)": 37.5, "r²SCAN-D4": 32.5, "LC-ωPBE-D3(BJ)": 36.7, "ωB97M-V in C-PCM": 44.3}}, "ways_into_side_wells": [{"from": "the reactants' complex", "to": "an adduct", "point": "saddle 6", "what": "Between the two ends of its descents, Si2–O17 forms.", "unstable_mode_per_cm": "87i", "that_mode_mostly_changes": ["Si2–O17"], "free_energy_at_25_C_kJ_per_mol": {"ωB97M-V": 51.4, "PBE0-D3(BJ)": 52.0, "r²SCAN-D4": 48.2, "LC-ωPBE-D3(BJ)": 54.4, "ωB97M-V in C-PCM": 53.2}, "energy_without_thermal_terms_by_ωB97M-V_kJ_per_mol": -21.4, "centre": "Si2", "centre's_charge": 1.96, "centre's_neighbours": [{"atoms": "Si2–O10", "group": "O(Si), which leaves", "length_ang": 1.681, "bond_order": 0.66, "charge": -1.02, "hydrogen_bonds_accepted": 0}, {"atoms": "Si2–F1", "group": "F", "length_ang": 1.588, "bond_order": 0.67, "charge": -0.55, "hydrogen_bonds_accepted": 0, "angle_from_the_leaving_atom": 99}, {"atoms": "Si2–O3", "group": "O(Si)", "length_ang": 1.648, "bond_order": 0.69, "charge": -1.01, "hydrogen_bonds_accepted": 0, "angle_from_the_leaving_atom": 101}, {"atoms": "Si2–O11", "group": "O(Si)", "length_ang": 1.651, "bond_order": 0.69, "charge": -1.01, "hydrogen_bonds_accepted": 0, "angle_from_the_leaving_atom": 101}, {"atoms": "Si2–O17", "group": "OH₂", "length_ang": 2.344, "bond_order": 0.19, "charge": -0.68, "hydrogen_bonds_accepted": 1, "angle_from_the_leaving_atom": 176}]}, {"from": "intermediate 3", "to": "an adduct", "point": "saddle 7", "what": "Between the two ends of its descents, Si2–O16 breaks, H23 moves from O18 to O16 and H24 moves from O10 to O18.", "unstable_mode_per_cm": "433i", "that_mode_mostly_changes": ["O18–H23", "O16–H23"], "free_energy_at_25_C_kJ_per_mol": {"ωB97M-V": 50.7, "PBE0-D3(BJ)": 51.2, "r²SCAN-D4": 39.9, "LC-ωPBE-D3(BJ)": 45.3, "ωB97M-V in C-PCM": 58.2}, "energy_without_thermal_terms_by_ωB97M-V_kJ_per_mol": -14.9, "centre": "Si2", "centre's_charge": 1.86, "centre's_neighbours": [{"atoms": "Si2–O10", "group": "O(Si), which leaves", "length_ang": 1.743, "bond_order": 0.58, "charge": -1.01, "hydrogen_bonds_accepted": 1}, {"atoms": "Si2–F1", "group": "F", "length_ang": 1.655, "bond_order": 0.55, "charge": -0.61, "hydrogen_bonds_accepted": 0, "angle_from_the_leaving_atom": 92}, {"atoms": "Si2–O3", "group": "O(Si)", "length_ang": 1.711, "bond_order": 0.61, "charge": -1.02, "hydrogen_bonds_accepted": 0, "angle_from_the_leaving_atom": 98}, {"atoms": "Si2–O11", "group": "O(Si)", "length_ang": 1.77, "bond_order": 0.54, "charge": -1.0, "hydrogen_bonds_accepted": 1, "angle_from_the_leaving_atom": 94}, {"atoms": "Si2–O16", "group": "OH(P)", "length_ang": 2.135, "bond_order": 0.28, "charge": -0.87, "hydrogen_bonds_accepted": 0, "angle_from_the_leaving_atom": 84}, {"atoms": "Si2–O19", "group": "OH₂", "length_ang": 1.837, "bond_order": 0.45, "charge": -0.68, "hydrogen_bonds_accepted": 0, "angle_from_the_leaving_atom": 169}], "other_changing_bonds": [{"atoms": "O16–H23", "length_ang": 1.176, "bond_order": 0.44}, {"atoms": "O18–H23", "length_ang": 1.235, "bond_order": 0.38}]}], "net_reaction": {"about": "That bond's reaction with the neutral reagent, between separate molecules in the continuum with no explicit water, each at 1 mol/L but for water, which is pure. Against eight measured equilibria, ωB97M-V's net reactions are 28 kJ/mol (109%) too favourable for the four in which HF replaces a borate's OH, and 6 (47%) off on average for the rest.", "smiles": "F[Si]12O[SiH]3O[SiH](O[SiH](O3)O1)O2 + O=P(O)(O)O >> O=P(O)(O)O[Si]1(F)O[SiH]2O[SiH](O)O[SiH](O2)O1", "free_energy_at_25_C_kJ_per_mol": {"ωB97M-V": -50.1, "PBE0-D3(BJ)": -57.7, "r²SCAN-D4": -58.6, "LC-ωPBE-D3(BJ)": -53.8, "CCSD(T)": -53.3, "ωB97M-V in C-PCM": -48.8}, "energy_without_thermal_terms_by_ωB97M-V_kJ_per_mol": -98.4}, "starts_in_the_search": 8781, "series": ["SiF with three bridges to a siloxane cage, in which what changes is the cage", "SiR with three bridges to the cage Si₄O₆, in which what changes is the group R on the centre", "SiF–O at a corner of the cage Si₄O₆, whose other corners bear H with each etchant"], "structures_ang": {"the separate cluster": ["F -0.163 0.864 -3.147", "Si -0.085 0.448 -1.631", "O 0.970 1.374 -0.787", "Si 1.143 1.030 0.836", "O -0.401 1.107 1.436", "Si -1.578 0.168 0.741", "O -0.970 -1.375 0.785", "Si 0.524 -1.666 0.128", "O 1.533 -0.581 0.873", "O 0.401 -1.105 -1.438", "O -1.532 0.581 -0.875", "H 2.094 1.893 1.518", "H -2.894 0.312 1.342", "H 0.960 -3.050 0.219"], "the reactants' complex": ["F -2.784 -1.481 1.877", "Si -1.264 -1.163 2.136", "O -0.659 -1.995 3.408", "Si 0.954 -1.722 3.756", "O 1.081 -0.085 3.892", "Si 0.582 0.921 2.638", "O 1.421 0.305 1.343", "Si 1.310 -1.294 0.960", "O 1.736 -2.103 2.343", "O -0.343 -1.579 0.835", "O -0.999 0.417 2.424", "O -1.765 1.025 -0.862", "P -1.127 0.120 -1.851", "O -1.515 -1.409 -1.685", "O 0.439 0.101 -1.795", "O -1.598 0.462 -3.301", "O -0.492 -0.834 -5.254", "O -0.191 2.548 0.729", "O 1.643 2.288 -1.229", "H 1.422 -2.471 4.911", "H 0.829 2.283 3.062", "H 2.066 -1.716 -0.204", "H -1.159 -0.061 -4.056", "H -1.186 -1.779 -0.836", "H 0.916 0.995 -1.616", "H -0.879 -1.718 -5.362", "H 0.448 -0.995 -5.070", "H -0.850 2.042 0.189", "H -0.642 3.354 1.020", "H 1.551 2.966 -1.916", "H 1.056 2.579 -0.484"], "saddle 1": ["F 1.862 2.379 -0.126", "Si 1.348 1.137 -0.962", "O 2.441 1.174 -2.235", "Si 2.368 0.047 -3.434", "O 2.426 -1.416 -2.653", "Si 1.338 -1.670 -1.421", "O -0.139 -1.395 -2.128", "Si -0.412 0.035 -2.915", "O 0.814 0.154 -4.021", "O -0.087 1.218 -1.788", "O 1.564 -0.390 -0.392", "O -2.207 2.303 -0.185", "P -1.623 1.200 0.782", "O -2.137 -0.163 0.212", "O -2.375 1.538 2.102", "O -0.132 1.237 0.912", "O 0.630 -0.659 2.754", "O -1.510 0.287 4.158", "O -0.725 -2.182 0.926", "H 3.384 0.197 -4.465", "H 1.496 -2.977 -0.808", "H -1.744 0.153 -3.488", "H -1.736 2.316 -1.041", "H -1.591 -0.991 0.482", "H -2.041 1.054 2.952", "H 0.577 0.074 2.096", "H 1.562 -0.738 3.007", "H -1.259 0.887 4.878", "H -0.662 -0.095 3.821", "H -1.250 -2.897 1.316", "H -0.178 -1.816 1.663"], "intermediate 1": ["F 1.631 2.590 0.003", "Si 0.974 1.282 -0.704", "O 2.259 1.323 -1.889", "Si 2.489 0.242 -3.077", "O 2.567 -1.242 -2.316", "Si 1.338 -1.551 -1.252", "O -0.047 -1.382 -2.150", "Si -0.302 0.025 -2.997", "O 1.056 0.199 -3.930", "O -0.250 1.228 -1.873", "O 1.320 -0.291 -0.182", "O -2.602 2.172 -0.262", "P -1.794 1.152 0.619", "O -2.157 -0.251 0.087", "O -2.331 1.397 2.040", "O -0.298 1.432 0.587", "O 0.802 -1.014 2.457", "O -0.862 0.579 3.877", "O -1.255 -2.290 1.234", "H 3.642 0.484 -3.938", "H 1.450 -2.848 -0.599", "H -1.537 0.010 -3.770", "H -2.300 2.211 -1.190", "H -1.778 -1.100 0.577", "H -1.712 1.070 2.842", "H 1.109 -0.666 1.590", "H 1.564 -1.461 2.857", "H -0.379 1.309 4.295", "H -0.175 0.025 3.420", "H -1.911 -2.668 1.840", "H -0.511 -1.966 1.802"], "saddle 2": ["F -0.880 -0.504 2.128", "Si -0.666 0.180 0.621", "O -1.998 1.203 0.942", "Si -3.197 1.538 -0.109", "O -2.490 2.371 -1.363", "Si -1.161 1.621 -2.014", "O -1.734 0.169 -2.590", "Si -2.440 -0.840 -1.480", "O -3.631 0.072 -0.775", "O -1.304 -1.082 -0.310", "O -0.191 1.234 -0.752", "O 2.864 1.185 1.771", "P 2.441 0.287 0.555", "O 2.382 1.195 -0.731", "O 0.997 -0.198 0.819", "O 3.414 -0.832 0.402", "O 0.649 2.466 2.265", "O 0.206 -3.389 -0.144", "O 2.639 -3.009 -0.603", "H -4.331 2.248 0.469", "H -0.504 2.415 -3.046", "H -2.931 -2.081 -2.063", "H 2.104 1.787 2.060", "H 1.414 1.378 -0.937", "H -0.338 -2.569 -0.215", "H 0.561 3.369 1.921", "H 0.339 2.511 3.183", "H 1.614 -3.152 -0.382", "H 0.062 -3.715 0.760", "H 3.142 -3.742 -0.205", "H 2.970 -2.117 -0.177"], "intermediate 2": ["F -1.997 -0.539 -1.368", "Si -0.470 -0.067 -0.878", "O -0.040 0.407 -2.491", "Si 0.732 1.741 -2.981", "O 2.209 1.728 -2.208", "Si 2.129 1.552 -0.562", "O 1.232 2.848 -0.037", "Si -0.307 2.947 -0.662", "O -0.084 3.027 -2.305", "O -1.022 1.517 -0.338", "O 1.220 0.223 -0.264", "O 1.237 -0.865 2.042", "P -0.307 -1.096 2.087", "O -0.562 -2.568 2.520", "O -0.977 -0.230 3.165", "O -0.880 -0.818 0.709", "O 0.135 -1.823 -1.382", "O -2.216 1.660 2.117", "O 0.213 -3.892 0.383", "H 0.872 1.878 -4.427", "H 3.448 1.502 0.063", "H -1.039 4.098 -0.142", "H 1.455 -0.422 1.149", "H -0.263 -3.218 1.809", "H -1.536 0.592 2.779", "H 0.990 -1.818 -1.845", "H 0.164 -2.563 -0.715", "H -3.172 1.496 2.080", "H -1.892 1.598 1.181", "H 1.101 -4.286 0.430", "H -0.372 -4.610 0.088"], "saddle 3": ["F -2.129 -0.385 -1.180", "Si -0.521 -0.144 -0.785", "O -0.199 0.419 -2.387", "Si 0.631 1.700 -2.914", "O 2.155 1.562 -2.259", "Si 2.187 1.331 -0.620", "O 1.437 2.680 0.010", "Si -0.109 2.960 -0.493", "O -0.037 3.018 -2.137", "O -0.955 1.566 -0.133", "O 1.184 0.089 -0.277", "O 1.149 -0.713 2.211", "P -0.399 -1.040 2.221", "O -0.529 -2.573 2.566", "O -1.158 -0.240 3.222", "O -0.888 -0.856 0.774", "O -0.110 -1.870 -1.372", "O -2.418 1.638 1.800", "O 0.566 -3.730 0.396", "H 0.660 1.874 -4.361", "H 3.538 1.159 -0.096", "H -0.717 4.136 0.119", "H 1.400 -0.414 1.288", "H -0.124 -3.143 1.854", "H -2.037 0.960 2.432", "H 0.491 -1.911 -2.134", "H 0.172 -2.568 -0.704", "H -3.319 1.345 1.588", "H -1.685 1.587 0.760", "H 1.529 -3.834 0.479", "H 0.234 -4.604 0.132"], "intermediate 3": ["F -2.124 -0.388 -1.175", "Si -0.514 -0.164 -0.786", "O -0.198 0.412 -2.380", "Si 0.633 1.691 -2.914", "O 2.155 1.557 -2.257", "Si 2.186 1.332 -0.617", "O 1.437 2.685 0.007", "Si -0.102 2.980 -0.501", "O -0.036 3.013 -2.143", "O -0.960 1.584 -0.137", "O 1.179 0.093 -0.273", "O 1.147 -0.705 2.221", "P -0.399 -1.043 2.227", "O -0.518 -2.583 2.548", "O -1.161 -0.266 3.240", "O -0.888 -0.845 0.780", "O -0.105 -1.879 -1.363", "O -2.452 1.662 1.838", "O 0.578 -3.738 0.378", "H 0.659 1.859 -4.362", "H 3.534 1.159 -0.089", "H -0.709 4.158 0.105", "H 1.402 -0.412 1.300", "H -0.109 -3.144 1.832", "H -2.074 0.975 2.450", "H 0.483 -1.927 -2.135", "H 0.177 -2.583 -0.698", "H -3.357 1.373 1.636", "H -1.645 1.601 0.693", "H 1.541 -3.848 0.456", "H 0.240 -4.611 0.116"], "saddle 4": ["F -0.204 2.371 -0.480", "Si 0.330 0.814 -0.396", "O 1.976 1.138 -0.571", "Si 3.307 0.749 0.280", "O 2.890 0.957 1.873", "Si 1.516 0.168 2.352", "O 1.805 -1.432 2.032", "Si 2.249 -1.883 0.502", "O 3.505 -0.888 0.101", "O 1.025 -1.414 -0.497", "O 0.335 0.636 1.314", "O -2.250 0.200 1.700", "P -2.503 -0.271 0.210", "O -3.652 0.635 -0.348", "O -2.885 -1.701 0.095", "O -1.204 0.073 -0.573", "O 0.355 0.628 -2.271", "O -2.914 3.128 -0.430", "O -0.873 -3.042 -1.133", "H 4.498 1.497 -0.101", "H 1.170 0.402 3.748", "H 2.588 -3.301 0.424", "H -1.292 0.421 1.838", "H -3.428 1.627 -0.391", "H -1.945 3.022 -0.500", "H -0.308 0.048 -2.686", "H 1.221 0.475 -2.688", "H -3.179 3.588 -1.242", "H 0.273 -2.061 -0.738", "H -1.667 -2.663 -0.676", "H -0.742 -3.921 -0.746"], "the products' complex": ["F 2.943 0.608 -1.919", "Si 1.522 0.234 -1.313", "O 0.718 1.588 -0.927", "Si -0.717 2.146 -1.536", "O -0.774 1.504 -3.062", "Si -0.737 -0.146 -3.196", "O -1.999 -0.682 -2.303", "Si -2.678 -0.042 -0.933", "O -1.949 1.430 -0.726", "O -2.365 -0.997 0.345", "O 0.664 -0.579 -2.425", "O 2.239 -0.963 2.434", "P 1.162 -1.162 1.344", "O 1.843 -0.680 -0.017", "O -0.113 -0.417 1.555", "O 1.015 -2.700 1.226", "O -1.004 -3.449 -0.135", "O 0.146 2.253 2.252", "O 2.594 1.448 3.096", "H -0.785 3.599 -1.500", "H -0.767 -0.628 -4.570", "H -4.121 0.092 -1.119", "H -0.465 2.460 2.975", "H -0.076 1.333 1.982", "H -1.534 -0.791 0.868", "H 0.214 -3.029 0.656", "H -0.793 -3.516 -1.080", "H -1.623 -2.691 -0.063", "H 1.735 1.868 2.821", "H 2.426 0.030 2.710", "H 3.280 1.877 2.560"], "saddle 5": ["F 2.464 -0.110 -1.436", "Si 0.943 0.121 -0.844", "O 1.046 1.766 -0.630", "Si 0.058 2.853 -1.393", "O -0.172 2.225 -2.910", "Si -0.851 0.716 -3.071", "O -2.258 0.790 -2.212", "Si -2.115 1.231 -0.609", "O -1.410 2.741 -0.649", "O -1.002 0.221 0.007", "O 0.162 -0.288 -2.242", "O 2.257 -0.214 2.673", "P 1.064 -0.970 2.016", "O 1.228 -0.868 0.453", "O -0.252 -0.197 2.344", "O 1.072 -2.395 2.450", "O -0.523 -3.933 1.233", "O -1.816 -2.385 -0.232", "O 2.473 2.230 1.856", "H 0.605 4.203 -1.397", "H -1.041 0.314 -4.458", "H -3.412 1.263 0.062", "H -1.507 -1.446 -0.137", "H -1.702 -2.600 -1.172", "H -0.730 0.059 1.459", "H 0.157 -3.345 1.753", "H -0.018 -4.560 0.686", "H -1.062 -3.283 0.581", "H 1.983 2.851 2.418", "H 2.353 0.771 2.405", "H 2.006 2.239 0.996"], "saddle 6": ["F 1.578 0.735 3.076", "Si 0.341 0.986 2.113", "O -0.579 -0.277 1.587", "Si -2.054 0.038 0.907", "O -1.740 1.193 -0.254", "Si -0.996 2.612 0.201", "O -1.942 3.205 1.423", "Si -2.208 2.205 2.726", "O -2.910 0.847 2.070", "O -0.710 1.720 3.200", "O 0.413 2.131 0.926", "O -0.498 -2.409 -1.507", "P 0.863 -2.858 -1.121", "O 1.084 -4.419 -1.217", "O 1.245 -2.618 0.382", "O 2.003 -2.238 -2.012", "O 1.906 -0.075 0.728", "O 1.726 0.374 -1.935", "O -0.807 0.044 -2.731", "H -2.730 -1.140 0.389", "H -0.795 3.538 -0.902", "H -3.008 2.822 3.774", "H -0.761 -0.873 -2.368", "H 0.645 -4.848 -1.973", "H 1.500 -1.667 0.596", "H 0.797 0.416 -2.297", "H 2.830 0.041 1.003", "H 2.267 0.992 -2.450", "H 1.986 -1.229 -2.064", "H -1.309 0.532 -2.054", "H 1.863 0.223 -0.220"], "saddle 7": ["F 2.035 0.369 0.633", "Si 0.690 -0.531 0.288", "O 1.407 -2.071 0.495", "Si 1.164 -3.377 -0.441", "O -0.480 -3.649 -0.427", "Si -1.429 -2.362 -0.861", "O -0.932 -1.955 -2.390", "Si 0.677 -1.554 -2.533", "O 1.491 -2.903 -2.003", "O 0.953 -0.387 -1.429", "O -0.971 -1.115 0.104", "O -1.339 2.908 1.824", "P -1.521 2.045 0.631", "O -2.172 2.824 -0.587", "O -2.487 0.835 0.857", "O -0.191 1.404 0.097", "O 0.619 1.787 3.369", "O 1.064 2.289 -1.747", "O 0.300 -0.367 2.076", "H 1.925 -4.557 -0.046", "H -2.857 -2.653 -0.786", "H 1.038 -1.180 -3.896", "H 0.397 1.945 -0.766", "H 1.387 1.397 -2.006", "H -2.057 -0.032 0.569", "H -0.547 -0.738 2.373", "H -0.047 2.342 2.892", "H 1.843 2.803 -1.472", "H 0.500 0.500 2.610", "H 1.476 2.215 3.215", "H -1.937 3.767 -0.644"]}, "run_times": ["search by a learned potential (OrbMol-v2) plus a model of solvation (31 atoms): 808 s on 32 vCPUs (AMD EPYC).", "convergence of saddles, with the descents to their ends, by B3LYP-D4 in C-PCM water, in PySCF, 7 runs (31 atoms): 689 to 2,964 s each on 16 vCPUs (AMD EPYC, Intel Xeon).", "relaxation of the lowest candidates by B3LYP-D4 in C-PCM water, in PySCF, 10 runs (22 to 31 atoms): 74 to 1,187 s each on 16 vCPUs (AMD EPYC, Intel Xeon).", "vibrations by B3LYP-D4 in C-PCM water, in PySCF, 27 runs (22 to 31 atoms): 482 to 1,262 s each on 32 vCPUs (AMD EPYC, Intel Xeon).", "def2-TZVPD single points in PySCF, in four functionals in SMD water, and in ωB97M-V also in C-PCM and a vacuum, 13 runs (31 atoms): 611 to 916 s each on 16 vCPUs (AMD EPYC, Intel Xeon).", "search by a learned potential (OrbMol-v2) plus a model of solvation, 4 runs (14 to 22 atoms): 17 to 428 s each on 16 vCPUs (AMD EPYC, Intel Xeon).", "relaxation of the lowest candidates by B3LYP-D4 in C-PCM water, in PySCF (14 atoms): 42 s on 8 vCPUs (AMD EPYC).", "vibrations by B3LYP-D4 in C-PCM water, in PySCF, 3 runs (14 to 17 atoms): 212 to 225 s each on 16 vCPUs (AMD EPYC).", "relaxation of the lowest candidates by B3LYP-D4 in C-PCM water, in PySCF, 3 runs (8 to 17 atoms): 66 to 276 s each on 4 vCPUs (AMD EPYC, Intel Xeon).", "def2-TZVPD single points in PySCF, in four functionals in SMD water, and in ωB97M-V also in C-PCM and a vacuum, 4 runs (8 to 17 atoms): 177 to 386 s each on 4 vCPUs (AMD EPYC, Intel Xeon).", "search by a learned potential (OrbMol-v2) plus a model of solvation (8 atoms): 161 s on 4 vCPUs (AMD EPYC).", "vibrations by B3LYP-D4 in C-PCM water, in PySCF (8 atoms): 79 s on 4 vCPUs (AMD EPYC).", "def2-TZVPD single points in PySCF, in four functionals in SMD water, and in ωB97M-V also in C-PCM and a vacuum (22 atoms): 527 s on 8 vCPUs (AMD EPYC)."]}